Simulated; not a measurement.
{"material": "amorphous Al₀.₈Er₀.₂O₁.₅ on monolayer WSe₂", "family": "amorphous insulators on monolayer channels", "design": {"channel": "WSe2", "host": "Al", "guest": "Er", "share": 0.2, "nitrogen": 0}, "what": "one periodic stack of amorphous Al₀.₈Er₀.₂O₁.₅ and monolayer WSe₂, with two interfaces", "formula": "Al45Er11W12H8O88Se24", "method": "A stack is periodic, with one perfect trigonal prismatic sheet of 12 formula units between the two faces of a film of the insulator. The film was melted and quenched alone by the learned potential PET-MAD, with every mass set to 25 u, and four hydrogens on each face, which extra anions balance (two H₂O in an oxide). Restraints kept it within 21 Å, the anions apart, and each hydrogen on an anion near its face. That potential, with D3's dispersion, laid the sheet on the film and set the stack's height. Then r²SCAN+rVV10 relaxed its atoms for up to about eight steps at Γ, and r²SCAN at one other k-point lined up the sheet and the film's middle by the potentials at their atoms. The insulator's edges are medians over 6 cells of the glass alone, which PET-MAD quenched and r²SCAN relaxed. They are from PBE0 with 1/ε∞ of exact exchange, in one snapshot of PET-MAD's zero-point and 300 K vibrations. The sheet is cut from the 2H crystal, as r²SCAN+rVV10 relaxes that. Its edges are the free sheet's in HSE06, each moved as spin–orbit coupling moves r²SCAN's. The code is our DFT code, but for the crystal, the spin–orbit shifts and the glass's ε∞, which are VASP's.", "check_against_measurements": {"summary": "This method failed its check, against 20 barriers for holes by photoemission on MoS₂ and WS₂ of one or more layers. A change of insulator was 1.31 eV off (root mean square), where 0.5 was allowed and predicting no change gives 1.28. The values were 1.0 eV off, and the worst, one each of TiO₂ and ZnO, 2.5 eV. Three changes of channel on silica were 0.95 eV off, against 0.57. Six conduction edges by internal photoemission were from 0.4 eV too low to 1.4 eV too high. These figures are from before hydrogen was tethered to the anions in the melt. The channel's gap, which the barrier for electrons subtracts, is unchecked, as are the density, the permittivity and the bonds.", "properties": {}}, "known_limit": "Where our DFT code holds a lanthanide's 4f shell in the core, it uses pslibrary's PAW files with an added f projector. That projector was set by agreement with VASP, so a repeat in VASP isn't wholly independent.", "caveats": ["The barriers rest on the dipoles of the film's faces, which the potential and the assumed amount of hydrogen set, and the standard errors leave that out. The potential feels no long-range field, and nothing keeps a film unpolarised. So a stack's barriers are for the film's middle, between faces whose own can differ by 2 eV. An insulator that is grown on a sheet may meet it quite differently, and its screening of the sheet's gap isn't included.", "A stack has a gap if r²SCAN gives it over 0.3 eV at its one k-point. The others are averaged in, and the mean is unsound if they are the majority.", "The learned potential treated Er as Y. DFT has Er with its 4f shell in the core, so the edges leave out any 4f levels.", "By our own rule, a cell is partly crystallised if its cations' strongest Bragg peak is over half a perfect crystal's. Glassy ones have 0.15 to 0.4 of it, and some lie between.", "The hybrid's gaps of these glasses can miss those of real films by about 2 eV either way. Silica's is 9.9 eV against a measured 8.9 (Afanas'ev and Stesmans, 2000).", "The quick quench leaves defects in some films, such as molecules of water, or silicon with under four anions."], "this_stack": {"electron_barrier_ev": 1.285, "hole_barrier_ev": 3.788, "r2scan_gap_at_one_k_point_ev": 2.254}, "mean_of_all_stacks": {"electron_barrier_ev": 1.662, "hole_barrier_ev": 3.405, "percent_with_a_gap": 100.0}, "partly_crystallised": false, "strongest_bragg_peak_of_the_cations": 0.184, "closest_pair_across_without_hydrogen": {"atoms": "Se–Al", "angstrom": 2.64}, "hydrogens_on_no_anion": 0, "oxygens_with_two_or_more_hydrogens": 0, "quench_ps": 14.4, "structure_from_learned_potential": {"lattice_angstrom": [[11.424, 0.0, 0.0], [-5.712, 9.894, 0.0], [0.0, 0.0, 25.281]], "sites_fractional": [["W", 0.188, 0.6717, 0.0631], ["Se", 0.8543, 0.339, 0.9977], ["Se", 0.8551, 0.3391, 0.1296], ["W", 0.3557, 0.0059, 0.063], ["Se", 0.0214, 0.6725, 0.9978], ["Se", 0.0225, 0.672, 0.1296], ["W", 0.1889, 0.1728, 0.063], ["Se", 0.8554, 0.8393, 0.9989], ["Se", 0.8561, 0.8401, 0.1295], ["W", 0.3537, 0.5042, 0.063], ["Se", 0.0208, 0.1713, 0.9976], ["Se", 0.0232, 0.1735, 0.1289], ["W", 0.5221, 0.8404, 0.0637], ["Se", 0.1879, 0.505, 0.9973], ["Se", 0.1879, 0.5049, 0.1282], ["W", 0.5217, 0.339, 0.0636], ["Se", 0.1875, 0.0043, 0.9979], ["Se", 0.1912, 0.0079, 0.1284], ["W", 0.6897, 0.6711, 0.0648], ["Se", 0.3554, 0.3393, 0.9973], ["Se", 0.3548, 0.339, 0.1291], ["W", 0.8548, 0.0071, 0.0644], ["Se", 0.5241, 0.6728, 0.9994], ["Se", 0.5205, 0.671, 0.1284], ["W", 0.6883, 0.1725, 0.0638], ["Se", 0.3554, 0.8383, 0.9974], ["Se", 0.3542, 0.8388, 0.129], ["W", 0.855, 0.5055, 0.0639], ["Se", 0.522, 0.1725, 0.9976], ["Se", 0.5208, 0.1723, 0.1294], ["W", 0.023, 0.8391, 0.0642], ["Se", 0.6891, 0.506, 0.9983], ["Se", 0.6877, 0.5036, 0.1302], ["W", 0.0208, 0.3387, 0.0632], ["Se", 0.6887, 0.006, 0.9981], ["Se", 0.6874, 0.0061, 0.13], ["O", 0.795, 0.6698, 0.2491], ["Al", 0.9858, 0.3693, 0.5511], ["O", 0.3396, 0.9439, 0.7463], ["Al", 0.2215, 0.8033, 0.7852], ["O", 0.9698, 0.6658, 0.6173], ["Al", 0.8214, 0.3349, 0.6837], ["Al", 0.1757, 0.0874, 0.6378], ["O", 0.2909, 0.7055, 0.3256], ["O", 0.5007, 0.7537, 0.5932], ["O", 0.54, 0.5664, 0.541], ["O", 0.5952, 0.9755, 0.7737], ["Al", 0.7763, 0.5505, 0.6262], ["Al", 0.4133, 0.4133, 0.5772], ["O", 0.593, 0.912, 0.3615], ["O", 0.7806, 0.824, 0.5567], ["Al", 0.7546, 0.1408, 0.4947], ["Al", 0.478, 0.2394, 0.6265], ["O", 0.0931, 0.7793, 0.518], ["O", 0.06, 0.468, 0.3831], ["Er", 0.2554, 0.9704, 0.5439], ["O", 0.2902, 0.3717, 0.5246], ["O", 0.1958, 0.4148, 0.7314], ["O", 0.4626, 0.2674, 0.7978], ["O", 0.8569, 0.2351, 0.4348], ["Al", 0.9678, 0.9181, 0.7306], ["O", 0.5407, 0.4657, 0.4051], ["O", 0.5402, 0.209, 0.3886], ["O", 0.7896, 0.7021, 0.3518], ["O", 0.0958, 0.1462, 0.435], ["Al", 0.6902, 0.345, 0.5577], ["O", 0.4061, 0.9037, 0.5456], ["O", 0.9959, 0.6361, 0.3172], ["O", 0.0393, 0.8471, 0.4186], ["Al", 0.8284, 0.1172, 0.6106], ["O", 0.2677, 0.4213, 0.3125], ["O", 0.2414, 0.6633, 0.6681], ["O", 0.7889, 0.8019, 0.7416], ["O", 0.2123, 0.2195, 0.6891], ["Al", 0.5486, 0.3526, 0.3587], ["Al", 0.4421, 0.7748, 0.5291], ["Al", 0.753, 0.7252, 0.8221], ["Al", 0.4979, 0.7938, 0.7721], ["O", 0.2559, 0.9842, 0.6329], ["Al", 0.3653, 0.9876, 0.6805], ["O", 0.602, 0.0898, 0.4623], ["Al", 0.8979, 0.8341, 0.233], ["O", 0.7854, 0.2781, 0.3053], ["O", 0.7782, 0.7585, 0.4566], ["Al", 0.0688, 0.5939, 0.6402], ["O", 0.4709, 0.9335, 0.6492], ["O", 0.5699, 0.4066, 0.605], ["Al", 0.0808, 0.7318, 0.4498], ["Al", 0.973, 0.6186, 0.545], ["O", 0.3211, 0.706, 0.7767], ["O", 0.3039, 0.6493, 0.4985], ["Al", 0.51, 0.4352, 0.7827], ["O", 0.8467, 0.938, 0.2661], ["Al", 0.3358, 0.5988, 0.2914], ["O", 0.4792, 0.1663, 0.6873], ["O", 0.0173, 0.942, 0.6642], ["O", 0.3593, 0.4818, 0.6274], ["O", 0.368, 0.2904, 0.3479], ["O", 0.3217, 0.1626, 0.8954], ["Al", 0.244, 0.2587, 0.293], ["Al", 0.1787, 0.5679, 0.7333], ["O", 0.4702, 0.6285, 0.3459], ["O", 0.071, 0.0198, 0.573], ["O", 0.0583, 0.2203, 0.2622], ["O", 0.3239, 0.2203, 0.5984], ["Er", 0.8678, 0.542, 0.7691], ["O", 0.5342, 0.7662, 0.7053], ["O", 0.7812, 0.5585, 0.6972], ["Al", 0.391, 0.4589, 0.3721], ["Al", 0.5146, 0.1794, 0.4584], ["Al", 0.1894, 0.0121, 0.2724], ["Al", 0.8796, 0.8161, 0.4003], ["O", 0.0872, 0.6368, 0.7658], ["O", 0.751, 0.3176, 0.7486], ["O", 0.7034, 0.6721, 0.6396], ["O", 0.336, 0.0893, 0.4706], ["O", 0.5436, 0.1695, 0.5808], ["Al", 0.1664, 0.751, 0.3386], ["O", 0.6742, 0.5678, 0.7829], ["Al", 0.4907, 0.6116, 0.864], ["O", 0.9954, 0.4682, 0.6899], ["O", 0.1189, 0.0873, 0.3227], ["Al", 0.1222, 0.2241, 0.7478], ["O", 0.968, 0.5575, 0.4702], ["Al", 0.2609, 0.4842, 0.4863], ["O", 0.1833, 0.2127, 0.8074], ["O", 0.0669, 0.902, 0.2305], ["Al", 0.0308, 0.8337, 0.8327], ["Al", 0.9571, 0.0697, 0.3092], ["Al", 0.91, 0.9059, 0.6075], ["O", 0.3189, 0.5021, 0.4232], ["O", 0.7908, 0.5389, 0.5492], ["O", 0.5996, 0.3286, 0.496], ["O", 0.9245, 0.1784, 0.3485], ["O", 0.5736, 0.8169, 0.4846], ["O", 0.1833, 0.5327, 0.248], ["O", 0.773, 0.3838, 0.6252], ["Er", 0.5461, 0.1451, 0.7667], ["O", 0.6878, 0.4366, 0.3179], ["O", 0.848, 0.0443, 0.481], ["O", 0.1864, 0.8487, 0.8475], ["Er", 0.0143, 0.3893, 0.3083], ["O", 0.9835, 0.2311, 0.5814], ["O", 0.659, 0.6582, 0.8869], ["Al", 0.8248, 0.6026, 0.3075], ["Al", 0.7434, 0.867, 0.4931], ["O", 0.3801, 0.643, 0.8981], ["O", 0.2919, 0.175, 0.2477], ["O", 0.4827, 0.4782, 0.719], ["O", 0.8171, 0.9731, 0.6373], ["Er", 0.7468, 0.9829, 0.7175], ["Al", 0.9788, 0.4159, 0.441], ["Al", 0.6744, 0.6298, 0.711], ["O", 0.2169, 0.77, 0.4094], ["O", 0.4874, 0.6996, 0.2529], ["Al", 0.9345, 0.1167, 0.4136], ["O", 0.0574, 0.5311, 0.575], ["O", 0.8174, 0.3037, 0.5299], ["Er", 0.3984, 0.7346, 0.4038], ["O", 0.224, 0.9271, 0.3235], ["O", 0.4222, 0.4435, 0.84], ["O", 0.699, 0.0548, 0.5623], ["O", 0.0636, 0.8677, 0.7648], ["Al", 0.5393, 0.0155, 0.5864], ["O", 0.0765, 0.3835, 0.4917], ["O", 0.7904, 0.1713, 0.6696], ["O", 0.9088, 0.8953, 0.8449], ["Al", 0.4237, 0.7557, 0.6545], ["O", 0.9621, 0.0737, 0.7436], ["Er", 0.1013, 0.1841, 0.5183], ["Er", 0.663, 0.7904, 0.317], ["O", 0.5812, 0.7317, 0.813], ["O", 0.8837, 0.6744, 0.8359], ["Er", 0.6517, 0.5393, 0.4776], ["Er", 0.2162, 0.0545, 0.3945], ["Al", 0.3203, 0.4065, 0.6877], ["O", 0.8749, 0.958, 0.3762], ["Al", 0.3281, 0.2558, 0.8412], ["Al", 0.6226, 0.6993, 0.5864], ["Er", 0.6851, 0.1289, 0.3707], ["H", 0.7432, 0.3364, 0.3029], ["H", 0.0518, 0.2046, 0.2244], ["H", 0.4876, 0.7143, 0.2154], ["H", 0.1715, 0.6031, 0.2324], ["H", 0.2901, 0.068, 0.889], ["H", 0.6858, 0.6108, 0.9112], ["H", 0.3161, 0.6586, 0.8792], ["H", 0.9316, 0.9874, 0.8384]]}, "structure_after_r2scan": {"lattice_angstrom": [[11.424, 0.0, 0.0], [-5.712, 9.894, 0.0], [0.0, 0.0, 25.281]], "sites_fractional": [["W", 0.2102, 0.6643, 0.0654], ["Se", 0.8771, 0.3321, 0.9995], ["Se", 0.8771, 0.3315, 0.1319], ["W", 0.3773, 0.9983, 0.065], ["Se", 0.0438, 0.6656, 0.9997], ["Se", 0.0444, 0.6646, 0.1323], ["W", 0.2119, 0.1648, 0.065], ["Se", 0.8778, 0.8315, 0.0005], ["Se", 0.8765, 0.8324, 0.1309], ["W", 0.376, 0.497, 0.0651], ["Se", 0.0438, 0.1647, 0.9993], ["Se", 0.0453, 0.1652, 0.1309], ["W", 0.5439, 0.8324, 0.0654], ["Se", 0.209, 0.4972, 0.9992], ["Se", 0.2106, 0.4974, 0.1311], ["W", 0.5435, 0.3319, 0.0652], ["Se", 0.2097, 0.9967, 0.9992], ["Se", 0.2138, 0.0003, 0.1314], ["W", 0.7101, 0.6632, 0.0661], ["Se", 0.3772, 0.3322, 0.9988], ["Se", 0.3771, 0.3313, 0.1316], ["W", 0.8762, 0.9995, 0.0656], ["Se", 0.5443, 0.6647, 0.0005], ["Se", 0.5428, 0.6638, 0.1309], ["W", 0.7102, 0.165, 0.0654], ["Se", 0.3769, 0.831, 0.9991], ["Se", 0.3769, 0.8316, 0.1315], ["W", 0.8772, 0.4986, 0.0659], ["Se", 0.5438, 0.1652, 0.999], ["Se", 0.5434, 0.1653, 0.1314], ["W", 0.0461, 0.8324, 0.0664], ["Se", 0.7109, 0.4986, 0.9994], ["Se", 0.7095, 0.4965, 0.1321], ["W", 0.0435, 0.3316, 0.0654], ["Se", 0.7102, 0.9986, 0.9991], ["Se", 0.7096, 0.9989, 0.1318], ["O", 0.7995, 0.6666, 0.2466], ["Al", 0.9779, 0.3694, 0.5503], ["O", 0.3341, 0.9456, 0.7453], ["Al", 0.2183, 0.8032, 0.784], ["O", 0.9653, 0.6679, 0.6166], ["Al", 0.8136, 0.3351, 0.6828], ["Al", 0.1688, 0.0888, 0.6355], ["O", 0.291, 0.7136, 0.3268], ["O", 0.4948, 0.7557, 0.5919], ["O", 0.5341, 0.5669, 0.5391], ["O", 0.5909, 0.9787, 0.7713], ["Al", 0.7721, 0.5531, 0.6252], ["Al", 0.4069, 0.4137, 0.5751], ["O", 0.5902, 0.9167, 0.3631], ["O", 0.7725, 0.8249, 0.5553], ["Al", 0.7468, 0.1414, 0.4944], ["Al", 0.4688, 0.2386, 0.6248], ["O", 0.0887, 0.7827, 0.5176], ["O", 0.055, 0.4668, 0.3825], ["Er", 0.2497, 0.9727, 0.5426], ["O", 0.2821, 0.3723, 0.5234], ["O", 0.1903, 0.4166, 0.7296], ["O", 0.4605, 0.2679, 0.7959], ["O", 0.8487, 0.2362, 0.4342], ["Al", 0.9609, 0.9211, 0.7281], ["O", 0.5392, 0.4709, 0.406], ["O", 0.5374, 0.2117, 0.3887], ["O", 0.7827, 0.7088, 0.349], ["O", 0.0892, 0.1464, 0.4361], ["Al", 0.6824, 0.3464, 0.5571], ["O", 0.397, 0.905, 0.5446], ["O", 0.9938, 0.6461, 0.3209], ["O", 0.0339, 0.8493, 0.4183], ["Al", 0.8198, 0.1173, 0.6101], ["O", 0.2682, 0.4269, 0.3136], ["O", 0.2356, 0.6637, 0.667], ["O", 0.7824, 0.8056, 0.7384], ["O", 0.2058, 0.2211, 0.6864], ["Al", 0.5445, 0.3555, 0.3598], ["Al", 0.4341, 0.7764, 0.5281], ["Al", 0.7482, 0.7256, 0.8213], ["Al", 0.4941, 0.7963, 0.7713], ["O", 0.2517, 0.9878, 0.6309], ["Al", 0.3578, 0.9879, 0.6795], ["O", 0.5947, 0.0907, 0.4618], ["Al", 0.8981, 0.8337, 0.2349], ["O", 0.7831, 0.282, 0.3084], ["O", 0.7705, 0.7576, 0.4555], ["Al", 0.0626, 0.5944, 0.6394], ["O", 0.4632, 0.9341, 0.6479], ["O", 0.5622, 0.4053, 0.6028], ["Al", 0.0765, 0.734, 0.4495], ["Al", 0.9682, 0.6215, 0.5443], ["O", 0.3165, 0.7072, 0.7753], ["O", 0.294, 0.6495, 0.4995], ["Al", 0.5065, 0.4356, 0.7808], ["O", 0.8424, 0.9357, 0.2671], ["Al", 0.331, 0.6033, 0.2925], ["O", 0.4729, 0.1669, 0.6858], ["O", 0.0113, 0.9445, 0.6618], ["O", 0.3549, 0.4837, 0.6256], ["O", 0.362, 0.2925, 0.3514], ["O", 0.3143, 0.1645, 0.8942], ["Al", 0.2411, 0.2627, 0.2954], ["Al", 0.1733, 0.5689, 0.7321], ["O", 0.4688, 0.6356, 0.3477], ["O", 0.0639, 0.0224, 0.5706], ["O", 0.0563, 0.2231, 0.2642], ["O", 0.3159, 0.2204, 0.5957], ["Er", 0.8626, 0.5438, 0.7671], ["O", 0.5297, 0.7692, 0.7042], ["O", 0.7786, 0.5626, 0.6961], ["Al", 0.3896, 0.4649, 0.3734], ["Al", 0.5078, 0.1808, 0.4582], ["Al", 0.1904, 0.0178, 0.2749], ["Al", 0.8731, 0.8166, 0.3994], ["O", 0.0813, 0.6389, 0.7635], ["O", 0.743, 0.3215, 0.7473], ["O", 0.6953, 0.6701, 0.6379], ["O", 0.3292, 0.0904, 0.4705], ["O", 0.5361, 0.1703, 0.5793], ["Al", 0.1653, 0.7573, 0.3403], ["O", 0.6699, 0.5705, 0.7805], ["Al", 0.4882, 0.6113, 0.8631], ["O", 0.9881, 0.4677, 0.6887], ["O", 0.1149, 0.0895, 0.3247], ["Al", 0.116, 0.2254, 0.7452], ["O", 0.9622, 0.5595, 0.4695], ["Al", 0.2534, 0.4861, 0.4858], ["O", 0.1821, 0.2146, 0.8036], ["O", 0.0678, 0.9087, 0.233], ["Al", 0.0256, 0.8348, 0.8299], ["Al", 0.9523, 0.0687, 0.31], ["Al", 0.9033, 0.9088, 0.6053], ["O", 0.3157, 0.509, 0.4234], ["O", 0.7857, 0.5416, 0.5486], ["O", 0.5944, 0.3318, 0.495], ["O", 0.9222, 0.1805, 0.3487], ["O", 0.5645, 0.817, 0.483], ["O", 0.1741, 0.5335, 0.2513], ["O", 0.766, 0.3852, 0.6244], ["Er", 0.542, 0.1476, 0.7637], ["O", 0.6854, 0.4413, 0.3201], ["O", 0.84, 0.0454, 0.4807], ["O", 0.1795, 0.8475, 0.8454], ["Er", 0.0075, 0.3847, 0.3092], ["O", 0.975, 0.2302, 0.5803], ["O", 0.6557, 0.655, 0.8851], ["Al", 0.8223, 0.6066, 0.3078], ["Al", 0.7348, 0.867, 0.4914], ["O", 0.3848, 0.6448, 0.9007], ["O", 0.2921, 0.1809, 0.2509], ["O", 0.4775, 0.4791, 0.7173], ["O", 0.809, 0.9728, 0.6362], ["Er", 0.7403, 0.9825, 0.716], ["Al", 0.9721, 0.4172, 0.4401], ["Al", 0.6701, 0.6325, 0.7094], ["O", 0.2154, 0.7726, 0.4109], ["O", 0.4847, 0.7038, 0.2546], ["Al", 0.928, 0.1178, 0.4139], ["O", 0.0496, 0.531, 0.5742], ["O", 0.8096, 0.3041, 0.5294], ["Er", 0.3963, 0.7387, 0.4038], ["O", 0.2253, 0.9353, 0.327], ["O", 0.4184, 0.4442, 0.8379], ["O", 0.6905, 0.0549, 0.5617], ["O", 0.057, 0.8719, 0.7624], ["Al", 0.5308, 0.0162, 0.5852], ["O", 0.0686, 0.3828, 0.491], ["O", 0.7805, 0.1699, 0.6695], ["O", 0.9015, 0.894, 0.8433], ["Al", 0.4186, 0.7574, 0.6535], ["O", 0.9544, 0.0765, 0.7412], ["Er", 0.0949, 0.1877, 0.5181], ["Er", 0.6567, 0.7979, 0.3181], ["O", 0.5769, 0.7331, 0.8122], ["O", 0.8792, 0.6751, 0.8325], ["Er", 0.6481, 0.5414, 0.4779], ["Er", 0.2075, 0.0565, 0.3962], ["Al", 0.3153, 0.4085, 0.6859], ["O", 0.8693, 0.96, 0.3767], ["Al", 0.3243, 0.2562, 0.839], ["Al", 0.6149, 0.6991, 0.585], ["Er", 0.6783, 0.1316, 0.3721], ["H", 0.7414, 0.3405, 0.3055], ["H", 0.0546, 0.2114, 0.2263], ["H", 0.4871, 0.7182, 0.2171], ["H", 0.1595, 0.6013, 0.2349], ["H", 0.2827, 0.0695, 0.8891], ["H", 0.6847, 0.609, 0.9089], ["H", 0.3093, 0.6487, 0.8861], ["H", 0.9212, 0.9859, 0.8392]]}, "definitions": "The barrier for holes is the channel's valence edge less the insulator's, and that for electrons is the insulator's conduction edge less the channel's. By our own rule, the glass's valence edge passes over one filled level for every 20 anions, which in oxides usually puts it 0.2 to 0.7 eV under the highest, and with nitrogen can put it further. Its conduction edge passes over up to as many empty levels that are spread over fewer than ten atoms.", "run_times": ["r²SCAN and HSE06 on the channel in our DFT code, 2 runs (3 to 12 atoms): 24 to 45 s each on 16 vCPUs (AMD EPYC, Intel Xeon).", "melt, quench and vibrations of the glass with PET-MAD, 6 runs (115 atoms): 2,138 to 3,420 s each on 4 vCPUs (AMD EPYC).", "r²SCAN relaxation of the glass in our DFT code, 6 runs (115 atoms): 118 to 234 s each on 16 vCPUs (AMD EPYC, Intel Xeon).", "levels of the glass in our DFT code, once with HSE06 and twice with dielectric-dependent PBE0, 6 runs (115 atoms): 159 to 412 s each on 16 vCPUs (AMD EPYC, Intel Xeon).", "melt and quench of the film with PET-MAD, 16 runs (152 atoms): 2,171 to 4,158 s each on 4 vCPUs (AMD EPYC).", "relaxation of the sheet on the film with PET-MAD and D3, 16 runs (188 atoms): 579 to 1,018 s each on 4 vCPUs (AMD EPYC).", "r²SCAN+rVV10 relaxation of the stack in our DFT code, 16 runs (188 atoms): 88 to 176 s each on 16 vCPUs (AMD EPYC, Intel Xeon)."]}